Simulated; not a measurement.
{"formula": "CaAcRhZn", "space_group": "Amm2", "property": "optical response and colour of a metal", "method": {"name": "r²SCAN", "program": "dft", "known_error": "In our tests on 21 metals, its reflectance near 633 nm missed the measured one by 4 percentage points in the median, but by 19 to 28 in copper, TiN and AuAl₂, and in an earlier test by 38 in VN."}, "notes": ["The spectrum is that of independent particles, without local fields or spin–orbit coupling. The free electrons' damping isn't calculated, but taken as 0.1 eV. The transitions between bands are smeared by 0.1 eV, and their lifetimes, which would smooth peaks and dips, are left out.", "A reflectance is a flat surface's at normal incidence, and the colour is that of its mirror reflection in daylight. They and ε are means over polarisations. The film is free-standing and has that mean ε, and the sunlight is AM1.5G. The sphere is far smaller than the wavelength, and a value for a range is a mean over photon energy.", "The lowest plasmon is taken as the first energy at which ε₁ rises through zero with an ε₂ under 2, or under 5 if that zero is sharp. The strongest peak of energy loss can lie far higher. Over 8 eV ε₁ often grazes zero, so the plasmon can be many eV wide, and another zero could have counted. Its energy hasn't been tested against measurement."], "values": {"unscreened_plasma_energy_of_free_electrons_eV": 3.41, "least_unscreened_plasma_energy_over_polarisations_eV": 2.75, "polarisation_of_plasmon_and_onset": "along b", "lowest_plasmon_eV": 11.34, "interband_onset_eV": null, "reflectance_percent": {"450 nm": 53, "550 nm": 53, "633 nm": 54, "650 nm": 55}, "permittivity_at_633_nm": {"ε1": -2.9, "ε2": 17}, "interband_ε2": {"0.5 eV": 70, "0.75 eV": 46, "1 eV": 28, "1.25 eV": 28, "1.5 eV": 24, "2 eV": 17, "3 eV": 11, "5 eV": 4.2}, "plasmonic_quality_−ε1/ε2_at_633_nm": 0.17, "colour_CIELAB": {"L*": 78, "a*": 1, "b*": 0, "C*": 1}, "sunlight_absorbed_by_an_opaque_piece_percent": 41, "daylight_through_a_10_nm_film_percent": 27, "width_of_hyperbolic_range_eV": 0.0, "absorption_of_a_small_sphere_in_water_um2_per_um3": {"400 to 700 nm": 19, "700 to 1350 nm": 6.1}, "mean_interband_ε2_from_800_to_2500_nm": 37}, "structure": {"cell": {"a": 4.2, "b": 4.249, "c": 11.689}, "sites": [["Ca", "2a", 0, 0, 0], ["Ac", "2b", 0.5, 0, 0.2758], ["Rh", "2a", 0, 0, 0.7072], ["Zn", "2b", 0.5, 0, 0.5722]], "relaxed_in": "r²SCAN", "starting_structure": "a calculated one from the Alexandria database"}, "ground_state": {"method": "r²SCAN", "program": "dft", "energy_above_hull_meV_per_atom": 0, "magnetic_order": "none"}, "notes_on_the_results": {"notes": ["The free electrons' plasma energy is 3.41 eV (3.6 along a, 3.8 along b and 2.8 along c). The plasmon is given for light polarised along b, where the crystal conducts best. That polarisation's ε₁ first rises through zero at 1.71 eV, but with an ε₂ of 18 that is too damped to count as a plasmon. The lowest zero that is sharp, or has little loss, is the plasmon at 11.34 eV.", "Up to 8 eV, the mean ε₂ of the transitions between bands has a local peak of 71 at 0.5 eV. For light polarised along b, the ε₂ of the transitions between bands is already over 1 at 0.3 eV, the lowest energy that is looked at, so no onset is given. A clear window, in which it stays under 1 just above the plasmon, is looked for only where the plasmon lies under 5 eV.", "At 633 nm, by axis, ε is −6.5 + 21i along a, −0.23 + 18i along b and −2.1 + 12i along c. Depending on the polarisation, it reflects 61% along a, 53% along b and 49% along c, a contrast of 11 points by the unrounded values.", "The absorption of a small sphere of it in water has no strong, clear peak between 0.5 and 5 eV, but rises to 99 μm² per μm³ by 5 eV. The sphere's plasmon needs ε₁ near −3.5 and a small ε₂.", "From 0.86 eV to 1.42 eV, ε₁ is negative for one polarisation and positive for another, and that is the widest of several such stretches. But to count as hyperbolic it has to be larger in size than ε₂ in both, and no such range is 0.05 eV wide. Within that stretch it comes nearest at 1.20 eV, where ε is 13 + 35i along a, −11 + 22i along b and −5.7 + 29i along c."]}, "run_times": {"this_property": ["r²SCAN single point with independent-particle optics (4 atoms, 576 k-points, 52 empty bands, k·p interpolation between the k-points): 22 min on 4 vCPUs (Intel Xeon)."]}}